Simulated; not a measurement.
{"series": "Wet etching by H₂SO₅, as an oxidant, with 3 further water molecules: M–H with three M′H₃ groups", "what_changes": "the elements M and M′", "about": "These values are gathered from the members' own records, and the series may have further members that aren't given here. A pair of members is compared in the methods that have both. The methods disagree on it if two put it in opposite orders, each by more than any stated margin, and it's otherwise too close to tell if one is within that margin. Signs are counted likewise. A percentage is null where the mean size is within the margin. Agreement between methods doesn't show that they're right.", "quantities": [{"quantity": "the free-energy barrier at 25 °C, in kJ/mol, as the largest rise from the separate reactants, their complex or an intermediate", "methods_and_checks": ["Each cluster is a free molecule, whose name gives the bond that breaks after a dash, or as atoms 1 and 2 of its SMILES, and one step's rate isn't a film's etch rate. The functionals' values are def2-TZVPD single points by PySCF 2.15.1, in SMD water unless another continuum is named, on B3LYP-D4's structures, which a learned potential proposed, and with B3LYP-D4's vibrations. Any CCSD(T) is Psi4 1.11's DLPNO, with MP2's correction to the basis limit and ωB97M-V's solvation. The separate reactants are the cluster alone, and the etchant with its waters, each at 1 mol/L but for water, which is pure. Every method's barrier is along the path whose top is the lowest found by ωB97M-V, though it may start from a minimum beside that path, and every method's highest free energy is on that same path, which needn't be the lowest by the other methods. These calculations missed their check against measurements. ωB97M-V's barriers are 13 kJ/mol (17%) off on average for molecules in water, and order 49 of 53 clearly different pairs rightly, but its differences are about as far off as the measured ones are large. Against films' etch rates it's 27 kJ/mol (30%) off for Si, Ge and their compounds, and 44 (54%) too low for metals' oxides. It orders only 24 of 35 clear pairs of films rightly, and wrongly makes nitride faster than silica in dilute HF, and Ge slower than Si in H₂O₂.", "In our oxidations by peroxides, ωB97M-V is on average 14 kJ/mol (about 12% of the barrier) above CCSD(T) at 100 highest saddles whose O–O is over 1.7 Å, by up to 49, but on average level with it at 292 shorter ones. So a barrier with a long O–O is probably too high, and its choice between two mechanisms with unlike O–O lengths is unreliable.", "The products' complex is the lowest oxidised form that was found, which may lie further steps beyond the last saddle.", "The etchant's parts start together, and the cost of bringing them together from a dilute bath is left out."], "members": [{"member": "Si(SiH₃)₃–H", "note": "Oxidation in one step. Its zero leaves out the coming together of HSO₅⁻ and H₃O⁺ from a dilute bath, whose free energy is +20 kJ/mol by ωB97M-V at 1 mol/L, from three waters round each. Its record lists a doubt.", "ωB97M-V": 139.4, "PBE0-D3(BJ)": 108.4, "r²SCAN-D4": 75.8, "LC-ωPBE-D3(BJ)": 157.3, "ωB97M-V in C-PCM": 148.9}, {"member": "Si(GeH₃)₃–H", "note": "Oxidation in one step. Its zero leaves out the coming together of HSO₅⁻ and H₃O⁺ from a dilute bath, whose free energy is +20 kJ/mol by ωB97M-V at 1 mol/L, from three waters round each. Its record lists a doubt.", "ωB97M-V": 135.8, "PBE0-D3(BJ)": 103.2, "r²SCAN-D4": 72.8, "LC-ωPBE-D3(BJ)": 150.4, "ωB97M-V in C-PCM": 155.4}, {"member": "Ge(SiH₃)₃–H", "note": "Oxidation in one step. Its zero leaves out the coming together of HSO₅⁻ and H₃O⁺ from a dilute bath, whose free energy is +20 kJ/mol by ωB97M-V at 1 mol/L, from three waters round each. Its record lists a doubt.", "ωB97M-V": 125.6, "PBE0-D3(BJ)": 92.4, "r²SCAN-D4": 63.0, "LC-ωPBE-D3(BJ)": 138.5, "ωB97M-V in C-PCM": 137.4}, {"member": "Ge(GeH₃)₃–H", "note": "Oxidation in one step. Its zero leaves out the coming together of HSO₅⁻ and H₃O⁺ from a dilute bath, whose free energy is +20 kJ/mol by ωB97M-V at 1 mol/L, from three waters round each. Its record lists a doubt.", "ωB97M-V": 114.9, "PBE0-D3(BJ)": 82.2, "r²SCAN-D4": 55.2, "LC-ωPBE-D3(BJ)": 126.0, "ωB97M-V in C-PCM": 148.4}], "agreement": {"margin": 4.0, "all methods": {"on_each_member's_sign": {"agree": 4, "disagree": 0}, "on_each_pair's_order": {"agree": 3, "disagree": 2, "too_close_to_tell": 1}}, "PBE0-D3(BJ) against ωB97M-V": {"on_each_member's_sign": {"agree": 4, "disagree": 0}, "on_each_pair's_order": {"agree": 5, "disagree": 0, "too_close_to_tell": 1}, "mean_difference": -32.4, "mean_absolute_difference_as_percent_of_the_mean_size": 25.1, "mean_absolute_difference_in_changes_between_members_as_percent_of_their_mean_size": 8.0}, "r²SCAN-D4 against ωB97M-V": {"on_each_member's_sign": {"agree": 4, "disagree": 0}, "on_each_pair's_order": {"agree": 5, "disagree": 0, "too_close_to_tell": 1}, "mean_difference": -62.2, "mean_absolute_difference_as_percent_of_the_mean_size": 48.3, "mean_absolute_difference_in_changes_between_members_as_percent_of_their_mean_size": 14.5}, "LC-ωPBE-D3(BJ) against ωB97M-V": {"on_each_member's_sign": {"agree": 4, "disagree": 0}, "on_each_pair's_order": {"agree": 5, "disagree": 0, "too_close_to_tell": 1}, "mean_difference": 14.1, "mean_absolute_difference_as_percent_of_the_mean_size": 11.0, "mean_absolute_difference_in_changes_between_members_as_percent_of_their_mean_size": 26.4}, "ωB97M-V in C-PCM against ωB97M-V": {"on_each_member's_sign": {"agree": 4, "disagree": 0}, "on_each_pair's_order": {"agree": 3, "disagree": 1, "too_close_to_tell": 2}, "mean_difference": 18.6, "mean_absolute_difference_as_percent_of_the_mean_size": 14.4, "mean_absolute_difference_in_changes_between_members_as_percent_of_their_mean_size": 95.3}}}, {"quantity": "the path's highest free energy above the separate reactants at 25 °C, in kJ/mol", "methods_and_checks": ["Each cluster is a free molecule, whose name gives the bond that breaks after a dash, or as atoms 1 and 2 of its SMILES, and one step's rate isn't a film's etch rate. The functionals' values are def2-TZVPD single points by PySCF 2.15.1, in SMD water unless another continuum is named, on B3LYP-D4's structures, which a learned potential proposed, and with B3LYP-D4's vibrations. Any CCSD(T) is Psi4 1.11's DLPNO, with MP2's correction to the basis limit and ωB97M-V's solvation. The separate reactants are the cluster alone, and the etchant with its waters, each at 1 mol/L but for water, which is pure. Every method's barrier is along the path whose top is the lowest found by ωB97M-V, though it may start from a minimum beside that path, and every method's highest free energy is on that same path, which needn't be the lowest by the other methods. These calculations missed their check against measurements. ωB97M-V's barriers are 13 kJ/mol (17%) off on average for molecules in water, and order 49 of 53 clearly different pairs rightly, but its differences are about as far off as the measured ones are large. Against films' etch rates it's 27 kJ/mol (30%) off for Si, Ge and their compounds, and 44 (54%) too low for metals' oxides. It orders only 24 of 35 clear pairs of films rightly, and wrongly makes nitride faster than silica in dilute HF, and Ge slower than Si in H₂O₂.", "In our oxidations by peroxides, ωB97M-V is on average 14 kJ/mol (about 12% of the barrier) above CCSD(T) at 100 highest saddles whose O–O is over 1.7 Å, by up to 49, but on average level with it at 292 shorter ones. So a barrier with a long O–O is probably too high, and its choice between two mechanisms with unlike O–O lengths is unreliable.", "The products' complex is the lowest oxidised form that was found, which may lie further steps beyond the last saddle.", "The etchant's parts start together, and the cost of bringing them together from a dilute bath is left out."], "members": [{"member": "Si(SiH₃)₃–H", "ωB97M-V": 139.4, "PBE0-D3(BJ)": 108.4, "r²SCAN-D4": 75.8, "LC-ωPBE-D3(BJ)": 157.3, "ωB97M-V in C-PCM": 148.9}, {"member": "Si(GeH₃)₃–H", "ωB97M-V": 135.8, "PBE0-D3(BJ)": 103.2, "r²SCAN-D4": 72.8, "LC-ωPBE-D3(BJ)": 150.4, "ωB97M-V in C-PCM": 155.4}, {"member": "Ge(SiH₃)₃–H", "ωB97M-V": 125.6, "PBE0-D3(BJ)": 92.4, "r²SCAN-D4": 63.0, "LC-ωPBE-D3(BJ)": 138.5, "ωB97M-V in C-PCM": 137.4}, {"member": "Ge(GeH₃)₃–H", "ωB97M-V": 114.9, "PBE0-D3(BJ)": 82.2, "r²SCAN-D4": 55.2, "LC-ωPBE-D3(BJ)": 126.0, "ωB97M-V in C-PCM": 148.4}], "agreement": {"margin": 4.0, "all methods": {"on_each_member's_sign": {"agree": 4, "disagree": 0}, "on_each_pair's_order": {"agree": 3, "disagree": 2, "too_close_to_tell": 1}}, "PBE0-D3(BJ) against ωB97M-V": {"on_each_member's_sign": {"agree": 4, "disagree": 0}, "on_each_pair's_order": {"agree": 5, "disagree": 0, "too_close_to_tell": 1}, "mean_difference": -32.4, "mean_absolute_difference_as_percent_of_the_mean_size": 25.1, "mean_absolute_difference_in_changes_between_members_as_percent_of_their_mean_size": 8.0}, "r²SCAN-D4 against ωB97M-V": {"on_each_member's_sign": {"agree": 4, "disagree": 0}, "on_each_pair's_order": {"agree": 5, "disagree": 0, "too_close_to_tell": 1}, "mean_difference": -62.2, "mean_absolute_difference_as_percent_of_the_mean_size": 48.3, "mean_absolute_difference_in_changes_between_members_as_percent_of_their_mean_size": 14.5}, "LC-ωPBE-D3(BJ) against ωB97M-V": {"on_each_member's_sign": {"agree": 4, "disagree": 0}, "on_each_pair's_order": {"agree": 5, "disagree": 0, "too_close_to_tell": 1}, "mean_difference": 14.1, "mean_absolute_difference_as_percent_of_the_mean_size": 11.0, "mean_absolute_difference_in_changes_between_members_as_percent_of_their_mean_size": 26.4}, "ωB97M-V in C-PCM against ωB97M-V": {"on_each_member's_sign": {"agree": 4, "disagree": 0}, "on_each_pair's_order": {"agree": 3, "disagree": 1, "too_close_to_tell": 2}, "mean_difference": 18.6, "mean_absolute_difference_as_percent_of_the_mean_size": 14.4, "mean_absolute_difference_in_changes_between_members_as_percent_of_their_mean_size": 95.3}}}, {"quantity": "the free energy of the whole reaction with the neutral reagent, between separate molecules with no explicit water at 25 °C, in kJ/mol", "methods_and_checks": ["Each cluster is a free molecule, whose name gives the bond that breaks after a dash, or as atoms 1 and 2 of its SMILES, and one step's rate isn't a film's etch rate. The functionals' values are def2-TZVPD single points by PySCF 2.15.1, in SMD water unless another continuum is named, on B3LYP-D4's structures, which a learned potential proposed, and with B3LYP-D4's vibrations. Any CCSD(T) is Psi4 1.11's DLPNO, with MP2's correction to the basis limit and ωB97M-V's solvation. The separate reactants are the cluster alone, and the etchant with its waters, each at 1 mol/L but for water, which is pure.", "Against eight measured equilibria, ωB97M-V's net reactions are 28 kJ/mol (109%) too favourable for the four in which HF replaces a borate's OH, and 6 (47%) off on average for the rest."], "members": [{"member": "Si(SiH₃)₃–H", "ωB97M-V": -414.0, "PBE0-D3(BJ)": -407.8, "r²SCAN-D4": -402.3, "LC-ωPBE-D3(BJ)": -418.0, "CCSD(T)": -421.6, "ωB97M-V in C-PCM": -410.4}, {"member": "Si(GeH₃)₃–H", "ωB97M-V": -419.1, "PBE0-D3(BJ)": -412.2, "r²SCAN-D4": -407.7, "LC-ωPBE-D3(BJ)": -422.7, "CCSD(T)": -427.7, "ωB97M-V in C-PCM": -415.7}, {"member": "Ge(SiH₃)₃–H", "ωB97M-V": -362.5, "PBE0-D3(BJ)": -357.9, "r²SCAN-D4": -351.6, "LC-ωPBE-D3(BJ)": -365.9, "CCSD(T)": -368.6, "ωB97M-V in C-PCM": -355.6}, {"member": "Ge(GeH₃)₃–H", "ωB97M-V": -370.5, "PBE0-D3(BJ)": -365.7, "r²SCAN-D4": -360.1, "LC-ωPBE-D3(BJ)": -373.9, "CCSD(T)": -377.6, "ωB97M-V in C-PCM": -361.0}], "agreement": {"margin": 4.0, "all methods": {"on_each_member's_sign": {"agree": 4, "disagree": 0}, "on_each_pair's_order": {"agree": 6, "disagree": 0}}, "PBE0-D3(BJ) against ωB97M-V": {"on_each_member's_sign": {"agree": 4, "disagree": 0}, "on_each_pair's_order": {"agree": 6, "disagree": 0}, "mean_difference": 5.63, "mean_absolute_difference_as_percent_of_the_mean_size": 1.4, "mean_absolute_difference_in_changes_between_members_as_percent_of_their_mean_size": 3.9}, "r²SCAN-D4 against ωB97M-V": {"on_each_member's_sign": {"agree": 4, "disagree": 0}, "on_each_pair's_order": {"agree": 6, "disagree": 0}, "mean_difference": 11.1, "mean_absolute_difference_as_percent_of_the_mean_size": 2.8, "mean_absolute_difference_in_changes_between_members_as_percent_of_their_mean_size": 2.1}, "LC-ωPBE-D3(BJ) against ωB97M-V": {"on_each_member's_sign": {"agree": 4, "disagree": 0}, "on_each_pair's_order": {"agree": 6, "disagree": 0}, "mean_difference": -3.6, "mean_absolute_difference_as_percent_of_the_mean_size": 0.9, "mean_absolute_difference_in_changes_between_members_as_percent_of_their_mean_size": 0.9}, "CCSD(T) against ωB97M-V": {"on_each_member's_sign": {"agree": 4, "disagree": 0}, "on_each_pair's_order": {"agree": 6, "disagree": 0}, "mean_difference": -7.35, "mean_absolute_difference_as_percent_of_the_mean_size": 1.9, "mean_absolute_difference_in_changes_between_members_as_percent_of_their_mean_size": 3.8}, "ωB97M-V in C-PCM against ωB97M-V": {"on_each_member's_sign": {"agree": 4, "disagree": 0}, "on_each_pair's_order": {"agree": 6, "disagree": 0}, "mean_difference": 5.85, "mean_absolute_difference_as_percent_of_the_mean_size": 1.5, "mean_absolute_difference_in_changes_between_members_as_percent_of_their_mean_size": 10.1}}}]}